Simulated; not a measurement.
{"formula": "FePd14Pt", "space_group": "Amm2", "property": "Bader charges", "method": {"name": "r²SCAN, with Bader's analysis of the density", "program": "our DFT code", "known_error": "In our tests on over 100 crystals, our DFT code's and VASP's mean charges of an element differed by 0.01 e in the median, and by about 0.3 e at most, in perchlorates, where our DFT code's match a calculation with all the electrons."}, "notes": ["Sites are numbered by element in the order of the structure's list, and are given only where an element's atoms differ by 0.05 e or more.", "A Bader charge is not an oxidation state: in a salt it's usually smaller, and in an alloy it also counts how the atoms share the space.", "Our own script averages the atoms' charges, and gives any maximum of the density on a bond between two like atoms of a non-metal or metalloid to those atoms.", "Electrons between the atoms, as in an electride, count as an atom's unless the density has a maximum there.", "The values leave out spin–orbit coupling.", "The remaining notes are on the crystal's structure and ground state.", "r²SCAN puts the magnetic metals Cr, Fe and Co too low in energy beside many of their compounds, so one that has been made can seem unstable, most of all where that element is among its competing phases.", "r²SCAN can give a metal moments that are too large, or that the real one lacks, and can choose the wrong order."], "structure": {"cell": {"a": 9.034, "b": 5.51, "c": 9.555}, "sites": [["Fe", "2a", 0, 0, 0], ["Pd", "2b", 0.5, 0, 0.1676], ["Pd", "2b", 0.5, 0, 0.6677], ["Pd", "4c", 0.246, 0, 0.8366], ["Pd", "4c", 0.2505, 0, 0.335], ["Pd", "4d", 0, 0.2491, 0.2524], ["Pd", "4e", 0.5, 0.2495, 0.9181], ["Pd", "8f", 0.2445, 0.2474, 0.0838], ["Pt", "2a", 0, 0, 0.5005]], "relaxed_in": "r²SCAN", "starting_structure": "a calculated one from the Alexandria database"}, "values": {"mean_charges_e": {"Fe": 0.91, "Pd": -0.04, "Pt": -0.37}, "charges_of_unlike_sites_e": {"Pd1": -0.03, "Pd2": -0.04, "Pd3": -0.07, "Pd4": 0.01, "Pd5": -0.08, "Pd6": -0.01, "Pd7": -0.05}, "mean_basin_volumes_Å3": {"Fe": 10.6, "Pd": 15.0, "Pt": 17.2}}, "ground_state": {"method": "r²SCAN", "program": "our DFT code", "energy_above_hull_meV_per_atom": 22, "magnetic_order": "ferromagnetic"}, "run_times": {"this_property": ["Our DFT code, r²SCAN single point with Bader charges (16 atoms, 1,008 k-points, spin-polarised): 2.9 min on 16 vCPUs (AMD EPYC)."]}}